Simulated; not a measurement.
{"formula": "Ag4Zn3", "space_group": "P6/mmm", "property": "relaxed structure and formation energy", "method": {"name": "r²SCAN", "program": "dft", "known_error": "On alloys and other crystals with few anions or none in our tests, it missed measured formation enthalpies by 0.05 eV per atom and volumes by 1.5% on average. Its competing phases and elements may have used any of our builds. Put on one zero, their energies agreed within 0.13 meV per atom in nine of ten, but about one magnetic run in fifty ended in another state."}, "notes": ["A learned potential took the relaxation's first steps, and DFT finished it. No distortion of lower symmetry was looked for, except any that an order of spins or orbitals brings, so the crystal may be unstable against one.", "The hull is built from a list of measured and predicted phases of these elements, in the same method. Most of those were relaxed by a learned potential and then loosely by DFT, which in a few left the potential's cell as it was.", "In our tests the cohesive energies of 22 transition metals missed by 0.4 eV per atom on average, and a compound carries its elements' errors in proportion.", "The states at the Fermi level are averaged over about 0.1 eV.", "A label such as Ag1 counts that element's sites, in the structure's order.", "The formation energy is relative to fcc Ag and hcp Zn."], "structure": {"cell": {"a": 4.951, "c": 5.304}, "sites": [["Ag", "2c", "1/3", "2/3", 0], ["Ag", "2e", 0, 0, 0.2454], ["Zn", "3g", 0.5, 0, 0.5]], "relaxed_in": "r²SCAN", "before_relaxation": {"source": "a calculated one from the Alexandria database", "space_group": "P6/mmm", "cell": {"a": 5.008, "c": 5.39}, "sites": [["Ag", "2c", "1/3", "2/3", 0], ["Ag", "2e", 0, 0, 0.245], ["Zn", "3g", 0.5, 0, 0.5]]}}, "values": {"formation_energy_eV_per_atom": 0.008, "energy_above_hull_meV_per_atom": 52, "cohesive_energy_eV_per_atom": 2.26, "band_gap_eV": 0.0, "states_at_fermi_level_per_eV_per_atom": 0.36, "unenhanced_sommerfeld_coefficient_mJ_per_K2_per_mol_of_atoms": 0.84, "density_g_per_cm3": 9.26, "volume_Å3_per_atom": 16.08, "magnetic_order": "none", "dimensions_of_bonding": 3, "is_polar": false, "nearest_neighbours_Å": {"Zn–Zn": 2.48, "Ag–Ag": 2.6}, "neighbours": {"Ag1": "9 Ag (3 at 2.86 and 6 at 3.14 Å) and 6 Zn at 3.01 Å", "Ag2": "8 Ag (1 at 2.60, 1 at 2.70 and 6 at 3.14 Å) and 6 Zn at 2.82 Å", "Zn": "4 Zn at 2.48 Å and 8 Ag (4 at 2.82 and 4 at 3.01 Å) [icosahedron]"}, "lowest_mixture_of_other_formulas": [{"formula": "Ag2Zn", "space_group": "P-62m", "share_of_atoms": 0.536, "formation_energy_eV_per_atom": -0.038, "structure_is_from": "Alexandria"}, {"formula": "Ag6Zn7", "space_group": "R-3m", "share_of_atoms": 0.464, "formation_energy_eV_per_atom": -0.052, "structure_is_from": "Alexandria"}], "energy_above_that_mixture_meV_per_atom": 52}, "notes_on_the_results": {"notes": ["Another structure of this formula, one from Alexandria in space group I4/mmm, lies 28 meV per atom below the crystal. That structure has a formation energy of −0.021 eV per atom and 15.8 Å³ per atom, and is listed with 7 atoms in its primitive cell. On its own mesh of k-points, that structure's gap is zero in r²SCAN.", "No lower state came from starting with parallel spins."]}, "run_times": {"relaxation_and_ground_state": ["The learned potential PET-MAD, first guess at the structure, which DFT may not use (7 atoms): 22 s on 4 vCPUs (Intel Xeon).", "r²SCAN single point, 5 runs (7 atoms): from 5 s (7×7×7 k-mesh, light settings) to 10 s (10×10×10 k-mesh) on 4 vCPUs, summing to 36 s.", "r²SCAN relaxation (7 atoms, 448 k-points, 6 steps): 7 s on 4 vCPUs (AMD EPYC).", "r²SCAN single point with band energies (7 atoms, 8×8×8 k-mesh, bands at 171 k-points): 12 s on 4 vCPUs (AMD EPYC).", "Together these used 5.1 vCPU-minutes."]}}